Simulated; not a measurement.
{"formula": "CdSbO2F", "space_group": "P2_1/m", "property": "effective masses", "method": {"name": "r²SCAN+rVV10 without spin–orbit coupling or phonons, as the bare bands' conductivity masses, averaged over each edge's carriers at 300 K", "program": "The DFT code and BoltzTraP2 26.3.1", "known_error": "In our tests against HSE06 with spin–orbit coupling, r²SCAN's mean masses were 8% off for the electrons of 12 semiconductors and 13% off for the holes of nine, which were mostly too light."}, "notes": ["A carrier's mass is the harmonic mean over directions.", "The distance to the next band is the least at one k-point, among the states within 0.1 eV of the edge.", "Coordinates of k are in the reciprocal axes of the conventional cell.", "The remaining notes are on the crystal's structure and ground state.", "The gap in r²SCAN+rVV10 is typically 20 to 30% too narrow, by our tests."], "structure": {"cell": {"a": 5.238, "b": 3.945, "c": 7.407, "beta": 96}, "sites": [["Cd", "2e", 0.2077, 0.25, 0.4179], ["Sb", "2e", 0.1992, 0.25, 0.8881], ["O", "2e", 0.9512, 0.25, 0.0878], ["O", "2e", 0.9723, 0.25, 0.6606], ["F", "2e", 0.6032, 0.25, 0.3662]], "relaxed_in": "r²SCAN+rVV10", "starting_structure": "a calculated one from the Alexandria database"}, "values": {"electron_mass_mₑ": 1.3, "electron_masses_by_direction_mₑ": {"at 2° from a": 0.88, "along b": 1.5, "at 2° from the normal to the ab plane": 2.2}, "electron_density_of_states_mass_mₑ": 2.2, "effective_density_of_conduction_states_at_300_K_per_cm3": 8.3e+19, "conduction_bottom_at": "near k = (0.09, 0.02, −0.29)", "distance_to_the_next_conduction_band_eV": 1.11, "hole_mass_mₑ": 0.97, "hole_masses_by_direction_mₑ": {"at 4° from [101]": 0.71, "along b": 1.0, "at 16° from [10−1]": 1.4}, "hole_density_of_states_mass_mₑ": 0.96, "effective_density_of_valence_states_at_300_K_per_cm3": 2.3e+19, "valence_top_at": "Γ", "distance_to_the_next_valence_band_eV": 1.39}, "ground_state": {"method": "r²SCAN+rVV10", "program": "dft", "energy_above_hull_meV_per_atom": 11, "magnetic_order": "none"}, "run_times": {"this_property": ["r²SCAN+rVV10 single point with band energies, 5 runs (10 atoms, 60 k-points): from 8 s (bands at 104 k-points) to 10 s (bands at 320 k-points) on 16 vCPUs (AMD EPYC), summing to 44 s.", "r²SCAN+rVV10 single point with band energies (10 atoms, 60 k-points, bands at 1 k-point): 6 s on 4 vCPUs (AMD EPYC).", "BoltzTraP2, band interpolation and Boltzmann transport (10 atoms, 2 bands, 555 irreducible k-points): 6 s on 4 vCPUs (AMD EPYC).", "Together these used 13 vCPU-minutes."]}}